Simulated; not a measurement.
{"formula": "HgCd5Cl12", "space_group": "C2/m", "property": "Bader charges", "method": {"name": "r²SCAN+rVV10, with Bader's analysis of the density", "program": "our DFT code", "known_error": "In our tests on over 100 crystals, our DFT code's and VASP's mean charges of an element differed by 0.01 e in the median, and by about 0.3 e at most, in perchlorates, where our DFT code's match a calculation with all the electrons."}, "notes": ["A Bader charge is not an oxidation state: in a salt it's usually smaller, and in an alloy it also counts how the atoms share the space.", "Our own script averages the atoms' charges, and gives any maximum of the density on a bond between two like atoms of a non-metal or metalloid to those atoms.", "The values leave out spin–orbit coupling.", "The remaining notes are on the crystal's structure and ground state.", "The gap of a halide in r²SCAN+rVV10 is typically 25 to 35% too narrow, by our tests."], "structure": {"cell": {"a": 6.654, "b": 11.526, "c": 11.838, "beta": 100.79}, "sites": [["Hg", "2a", 0, 0, 0], ["Cd", "2d", 0, 0.5, 0.5], ["Cd", "4g", 0, 0.3333, 0], ["Cd", "4h", 0, 0.1665, 0.5], ["Cl", "4i", 0.1255, 0, 0.3766], ["Cl", "4i", 0.2972, 0, 0.8751], ["Cl", "8j", 0.1257, 0.3334, 0.3771], ["Cl", "8j", 0.2111, 0.1695, 0.1249]], "relaxed_in": "r²SCAN+rVV10", "starting_structure": "a calculated one from the Alexandria database"}, "values": {"mean_charges_e": {"Hg": 0.95, "Cd": 1.21, "Cl": -0.58}, "mean_basin_volumes_Å3": {"Hg": 19.5, "Cd": 15.8, "Cl": 28.8}}, "ground_state": {"method": "r²SCAN+rVV10", "program": "our DFT code", "energy_above_hull_meV_per_atom": 6, "magnetic_order": "none"}, "run_times": {"this_property": ["Our DFT code, r²SCAN+rVV10 single point with Bader charges (18 atoms, 96 k-points): 39 s on 16 vCPUs (Intel Xeon)."]}}